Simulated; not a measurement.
{"formula": "Ca2YPtO6", "space_group": "P2_1/c", "property": "relaxed structure and formation energy", "method": {"name": "r²SCAN", "program": "our DFT code", "known_error": "On oxides and halides in our tests, it missed measured formation enthalpies by 0.07 eV per atom and volumes by 1% on average. Its competing phases and elements may have used any of our builds. Put on one zero, their energies agreed within 0.13 meV per atom in nine of ten, but about one magnetic run in fifty ended in another state."}, "notes": ["A learned potential took the relaxation's first steps, and DFT finished it. No distortion of lower symmetry was looked for, except any that an order of spins or orbitals brings, so the crystal may be unstable against one.", "The values with spin–orbit coupling rest on a further run, with no atom moved and the spins started along c. All the others leave it out. In our tests on six compounds, our DFT code and VASP differed by 0.01 eV per atom on average in the coupling's effect on the formation energy.", "The hull is built from a list of measured and predicted phases of these elements, in the same method. Most of those were relaxed by a learned potential and then loosely by DFT, which in a few left the potential's cell as it was.", "In our tests the cohesive energies of 22 transition metals missed by 0.4 eV per atom on average, and a compound carries its elements' errors in proportion.", "The states at the Fermi level are averaged over about 0.1 eV.", "A label such as O1 counts that element's sites, in the structure's order.", "The formation energy is relative to fcc Ca, hcp Y (ferromagnetic in r²SCAN, unlike the real metal; the moments lower that metal by about 40 meV per Y atom), fcc Pt and O₂ molecules.", "Our list of phases has no other structure of this formula, so none was compared.", "Without a U, r²SCAN can turn an insulating oxide or halide with moments into a metal.", "The magnetic orders were compared without spin–orbit coupling, which is strong on Pt, and can change which is lowest.", "r²SCAN can give a metal moments that are too large, or that the real one lacks, and can choose the wrong order."], "caution": "Some of these results are doubtful; see the notes after them.", "values": {"formation_energy_eV_per_atom": -2.481, "energy_above_hull_meV_per_atom": 54, "cohesive_energy_eV_per_atom": 5.58, "band_gap_eV": 0.0, "states_at_fermi_level_per_eV_per_atom": 0.44, "unenhanced_sommerfeld_coefficient_mJ_per_K2_per_mol_of_atoms": 1.03, "density_g_per_cm3": 5.95, "volume_Å3_per_atom": 12.84, "magnetic_order": "ferromagnetic", "kind_of_order_is_decided_in_this_method": true, "net_moment_μB_per_formula_unit": 1.0, "formation_energy_with_spin_orbit_eV_per_atom": -2.502, "band_gap_with_spin_orbit_eV": 0.0, "states_at_fermi_level_with_spin_orbit_per_eV_per_atom": 0.61, "dimensions_of_bonding": 3, "is_polar": false, "nearest_neighbours_Å": {"Pt–O": 1.98, "Y–O": 2.2, "Ca–O": 2.35}, "neighbours": {"Ca": "8 O at 2.35 to 2.89 Å [1 more O at 3.35 Å]", "Y": "6 O (2 at 2.20, 2 at 2.23 and 2 at 2.24 Å) [YO₆ octahedron, angles 87 to 93°]", "Pt": "6 O at 1.98 Å [PtO₆ octahedron]", "O1": "1 Pt at 1.98 Å, 1 Y at 2.23 Å and 2 Ca at 2.35 and 2.42 Å", "O2": "1 Pt at 1.98 Å, 1 Y at 2.20 Å and 3 Ca (1 at 2.35, 1 at 2.61 and 1 at 2.89 Å)", "O3": "1 Pt at 1.98 Å, 1 Y at 2.24 Å and 3 Ca (1 at 2.37, 1 at 2.60 and 1 at 2.86 Å)"}, "shortest_distances_of_other_pairs_Å": {"Ca–Pt": 3.24, "Ca–Y": 3.24, "Ca–Ca": 3.87, "Y–Pt": 3.99}, "lowest_mixture_of_other_formulas": [{"formula": "Ca5Pt3O12", "space_group": "P-62m", "share_of_atoms": 0.667, "formation_energy_eV_per_atom": -2.027, "structure_is_from": "our own calculations"}, {"formula": "Y2O3", "space_group": "Ia-3", "share_of_atoms": 0.25, "formation_energy_eV_per_atom": -3.871, "structure_is_from": "the Materials Project"}, {"formula": "CaO2", "space_group": "C2/c", "share_of_atoms": 0.05, "formation_energy_eV_per_atom": -2.161, "structure_is_from": "OQMD"}, {"formula": "CaO", "space_group": "Fm-3m", "share_of_atoms": 0.033, "formation_energy_eV_per_atom": -3.219, "structure_is_from": "the Materials Project"}], "energy_above_that_mixture_meV_per_atom": 54}, "structure": {"cell": {"a": 5.567, "b": 5.779, "c": 9.673, "beta": 124.43}, "sites": [["Ca", "4e", 0.2682, 0.0579, 0.75], ["Y", "2a", 0, 0, 0], ["Pt", "2d", 0.5, 0, 0.5], ["O", "4e", 0.1556, 0.0437, 0.267], ["O", "4e", 0.2708, 0.6891, 0.0574], ["O", "4e", 0.382, 0.2156, 0.0616]], "relaxed_in": "r²SCAN", "before_relaxation": {"source": "a calculated one from the Alexandria database", "space_group": "P2_1/c", "cell": {"a": 5.631, "b": 5.836, "c": 9.786, "beta": 124.42}, "sites": [["Ca", "4e", 0.2675, 0.0566, 0.7502], ["Y", "2a", 0, 0, 0], ["Pt", "2d", 0.5, 0, 0.5], ["O", "4e", 0.1529, 0.046, 0.2663], ["O", "4e", 0.2705, 0.6887, 0.058], ["O", "4e", 0.3823, 0.2138, 0.0622]]}}, "notes_on_the_results": {"notes": ["Through its 8 O, Ca shares faces with 1 Y and 1 Pt, edges with 4 Ca, 2 Y and 2 Pt, and corners with 6 Ca, 1 Y and 1 Pt. Through its 6 O, Y shares faces with 2 Ca, edges with 4 Ca, and corners with 2 Ca and 6 Pt. Through its 6 O, Pt shares faces with 2 Ca, edges with 4 Ca, and corners with 2 Ca and 6 Y.", "Spin–orbit coupling's change in the states at the Fermi level is so large that it may come from a sharp peak in the density of states, and is then unreliable.", "Spin–orbit coupling takes its largest spin moment from 0.33 to 0.14 μB."]}, "run_times": {"relaxation_and_ground_state": ["The learned potential PET-MAD, first guess at the structure, which DFT may not use (20 atoms): 15 s on 4 vCPUs (AMD EPYC).", "Our DFT code, r²SCAN single point, 2 runs (20 atoms): 14 s (96 k-points, light settings) and 16 s (36 k-points, spin-polarised) on 4 vCPUs (AMD EPYC).", "Our DFT code, r²SCAN single point, 16 runs (spin-polarised): from 7 s (20 atoms, 96 k-points, light settings) to 5.5 min (80 atoms, 144 k-points) on 16 vCPUs (AMD EPYC), summing to 14 min.", "Our DFT code, r²SCAN relaxation, 6 runs (spin-polarised): from 47 s (20 atoms, 150 k-points, 5 steps) to 3.8 min (80 atoms, 42 k-points, 5 steps) on 16 vCPUs (AMD EPYC), summing to 13 min.", "Our DFT code, r²SCAN single point with band energies, 2 runs (20 atoms, 576 k-points, spin-polarised): 50 s (bands at 30 k-points) and 84 s (bands at 226 k-points) on 16 vCPUs (AMD EPYC).", "Our DFT code, r²SCAN single point with density of states (20 atoms, 72 k-points, 576-point k-mesh for the density of states, spin-polarised): 31 s on 16 vCPUs (AMD EPYC).", "Our DFT code, r²SCAN+SOC single point with density of states (20 atoms, 72 k-points, 576-point k-mesh for the density of states): 1.8 min on 16 vCPUs (AMD EPYC).", "Together these used 8.4 vCPU-hours."]}}